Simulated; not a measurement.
{"property": "adsorption energy", "adsorbate": "ZrCl4", "adsorbate_name": "zirconium tetrachloride", "adsorbate_formula": "Cl4Zr", "surface": "bare Cu₂O(111)", "series": ["Adsorption of compounds of Zr on bare Cu₂O(111), changing the ligands", "Adsorption of the compounds MCl4 on bare Cu₂O(111), changing the central atom M", "Adsorption of ZrCl4 on bare oxides, changing the oxide"], "definition": "The energy of the slab with one adsorbate, less those of the relaxed clean slab and the free adsorbate, so that a negative one means binding. It has no zero-point, thermal or spin–orbit term.", "method": "Plane-wave PAW DFT, with a dipole correction and Gaussian smearing of 0.01 eV, extrapolated to none. r²SCAN+rVV10 relaxed the slabs at a cutoff of 570 eV with the Γ point. rev-vdW-DF2, RPBE-D3 and HSE06-D3 are self-consistent single points on those structures, at 510 eV. D3 is the dftd3 library's, with zero damping for RPBE and Becke–Johnson damping for HSE06. The free adsorbate is in a box, at Γ. The DFT code's cutoffs are the middle of a smooth edge, and its single points have its search for lower electronic states. The slab's runs have no spin, and that with the adsorbate was tested for a magnetic state. This state may have a partly filled band, so it and the clean slab also had single points with a Γ-centred 3×3 mesh. Those raise its energy in r²SCAN+rVV10 by 0.06 eV (2% of the first value), and give the values here. The structures were relaxed on the first mesh, from which the levels, moments and other properties come too. The lowest few structures were ranked again on the denser mesh, which gives the other relaxed structures' energies.", "slab": "The slab was cut from the bulk crystal, with 4 trilayers, of which the lowest 2 are held. Its back is bare and relaxed. Its cell has 32 O and 64 Cu, and one adsorbate on one side, which is 0.81 per nm².", "search": "The learned potential PET-MAD with D3 and another learned potential proposed poses from 208 starts and 48 further moves. DFT took a few steps in 10 trials, and went on to relax 3. The search was for the whole molecule, and didn't look for its reactions, whose products may lie much lower. Starts were put in contact, so a barrier may lie between the gas and a structure here.", "known_errors": "Against 25 measured energies of small molecules on bare MgO, TiO₂ and ZnO, r²SCAN+rVV10 passed our check. It missed them by 0.12 eV on average (20% of their mean), always binding too strongly, and changes between like cases by 0.08 eV (23%). The other methods' errors in the energies were 9% in rev-vdW-DF2, 17% in RPBE-D3, 24% in HSE06-D3 and 19% in ωB97M-V. None of those adsorbates had Cl or Zr, so this case counts as unchecked. In 76 adsorptions of molecules on silicon and, less often, its oxide and nitride, mostly weak ones, the mean differences from our values corrected to CCSD(T) were 8% (0.05 eV) for r²SCAN+rVV10, 10% for rev-vdW-DF2, 12% for ωB97M-V, 15% for RPBE-D3 and 17% for HSE06-D3. In 70 random cases, two searches that were at least as thorough as this one differed by over 0.05 eV in five (by up to 1.2 eV, or about 50%), and in a sixth only one of them found a minimum with the molecule whole. So a lower structure is missed in a few per cent or more. In 25 cases, 1.3 to 2 times the area moved the energy by 0.02 eV on average (1%), and 0.19 at most. In 27 cases on nine crystalline faces, a slab half as thick again moved it by 0.01 eV on average (1%) and 0.08 at most, but on rutile TiO₂(110) the thickness moved it by up to 0.3 eV (12%).", "notes": ["This is the stoichiometric face, whose singly bonded Cu have sunk sideways, 1.6 Å from their sites, and move easily. A face without them may be more stable, and wasn't tried.", "Relaxed again without the adsorbate, the slab ended 0.11 eV below its first form in r²SCAN+rVV10, and the energies count from that lower one. The search was then made again on the lowered slab, and its counts are of that second one."], "doubts": ["Some of these results are doubtful; see the notes after them."], "adsorption_energy_eV": {"r²SCAN+rVV10": -3.94, "rev-vdW-DF2": -3.35, "RPBE-D3": -3.55, "HSE06-D3": null}, "why_null": {"HSE06-D3": "It was run only on the first mesh, which is too coarse for this state."}, "agreement": "The 3 functionals agree on the sign. They span 0.59 eV, or 15% of r²SCAN+rVV10's value.", "energy_from_the_free_adsorbate_on_the_first_mesh_which_is_too_coarse_eV": {"r²SCAN+rVV10": -4.0, "rev-vdW-DF2": -3.39, "RPBE-D3": -3.59, "HSE06-D3": -3.35}, "in_r²SCAN+rVV10": {"geometry": {"about": "A bond here is a distance within 0.4 Å of the sum of two covalent radii, or 0.3 Å with H.", "binding": "Its Zr is bonded to 2 O of the surface; 3 of its Cl are each bonded to 1 Cu of the surface. Within the slab 3 Cu–O bonds opened and 1 Cu–O bond formed.", "bonds_to_the_surface": {"adsorbate Zr (which had bonds to 4 Cl) to surface O (which had bonds to 4 Cu)": {"ang": [1.87], "bond_index_ICOBI": [1.32]}, "adsorbate Zr (which had bonds to 4 Cl) to surface O (which had bonds to 3 Cu)": {"ang": [2.11], "bond_index_ICOBI": [0.6]}, "adsorbate Cl (which had bonds to 1 Zr) to surface Cu (which had bonds to 1 O)": {"ang": [2.13, 2.15, 2.17], "bond_index_ICOBI": [0.42, 0.38, 0.36]}}, "height_of_its_lowest_Cl_over_the_outermost_O_ang": 1.7, "its_most_changed_bonds_free_and_adsorbed_ang": {"Zr–Cl": [[2.324, 2.937], [2.323, 2.662], [2.323, 2.648], [2.323, 2.373]]}, "largest_move_in_the_slab_but_for_H_ang": {"O": 2.57}, "shortest_distance_to_its_periodic_images_ang": 6.73}, "parts_of_the_energy_on_the_first_mesh_eV": {"straining_the_slab": 4.13, "straining_the_adsorbate": 3.96, "joining_the_two_in_those_shapes": -12.09}, "rVV10's_term_within_the_whole_eV": -0.64, "bader_charges_e": {"net_on_the_adsorbate's_atoms": 0.01, "at_its_closest_bonds_before_and_after": {"surface O (which had bonds to 4 Cu)": [-1.14, -1.12], "adsorbate Zr (which had bonds to 4 Cl)": [2.35, 2.47], "surface O (which had bonds to 3 Cu)": [-1.07, -1.23], "adsorbate Cl (which had bonds to 1 Zr)": [-0.59, -0.61]}}, "dipole_of_the_free_adsorbate_debye": 0.01, "shift_of_the_vacuum_level_on_adsorption_eV": 1.22, "vibrations": {"about": "Harmonic and unscaled. The slab is fixed but for atoms bonded to the adsorbate (unless 6.5 or more times as heavy as their partner), so some modes are partly the slab's. The zero-point change is with all of it fixed. The adsorbed list has only modes with over 12% of their kinetic energy on the adsorbate, so it may lack the Zr–O stretching against the surface, in which mostly the slab's lighter atom moves. Modes against the surface are rough, and those under 100 cm⁻¹ aren't listed.", "free_per_cm": [425, 423, 422, 373, 105, 104, 104], "adsorbed_per_cm": [411, 382, 374, 371, 350, 335, 235, 212, 204, 182, 174, 163, 147, 126, 113, 106, 101], "change_of_zero_point_energy_on_adsorption_eV": 0.04}, "other_relaxed_structures": [{"binding": "Its Zr is bonded to 2 O of the surface; 2 of its Cl are each bonded to 1 Cu of the surface. Within the slab 4 Cu–O bonds opened and 2 Cu–O bonds formed.", "closest_bonds": ["adsorbate Zr (which had bonds to 4 Cl) to surface O (which had bonds to 4 Cu), 1.94 Å", "adsorbate Zr (which had bonds to 4 Cl) to surface O (which had bonds to 3 Cu), 2.13 Å"], "moment_muB": 2.0, "energy_from_the_same_zero_eV": -3.73}, {"binding": "It is split into Cl3Zr (bonded to the surface's Cu and O) and Cl (bonded to the surface's Cu). Within the adsorbate 1 Zr–Cl bond opened. Within the slab 1 Cu–O bond opened and 1 Cu–O bond formed.", "energy_from_the_same_zero_eV": -3.06}], "structure": {"about": "In Å, from the slab's nearest atom, with z along the outward normal.", "cell_ang": [[11.965, 0.0, 0.0], [-5.982, 10.362, 0.0], [0.0, 0.0, 30.0]], "adsorbate": ["Zr -0.33 -1.83 0.15", "Cl -0.56 -2.38 2.45", "Cl -2.96 -1.42 -0.03", "Cl 2.30 -2.03 -0.05", "Cl -0.47 -4.75 -0.11"], "nearest_atoms_of_the_slab": ["O 0.00 0.00 0.00", "O -0.55 -2.14 -1.92", "Cu -0.54 -5.52 -2.09", "Cu -3.32 -0.94 -2.10", "Cu 2.45 -1.17 -2.04", "Cu -0.73 -0.18 -2.28", "Cu 0.83 -3.30 -2.46", "Cu -1.98 -3.29 -2.35", "Cu 3.93 -3.48 -2.30", "O 2.35 -4.42 -2.48", "Cu 0.97 1.17 -0.94", "O 5.40 -2.64 -1.71", "Cu 2.19 -6.23 -2.24", "Cu -5.10 -3.47 -2.31", "Cu 5.17 -0.94 -2.26", "O -3.49 -4.36 -2.46", "Cu -2.42 1.54 -2.46", "Cu -1.14 0.79 -4.34"]}}, "orbital_levels_from_the_vacuum_eV": {"about": "A thin slab's edges differ from a thick crystal's, and may be those of either face. An empty level within 1.2 eV of the vacuum is left out.", "r²SCAN+rVV10": {"free_adsorbate": {"highest_filled": -8.67, "lowest_empty": -3.37}, "clean_slab_on_the_mesh": {"highest_filled": -5.04, "lowest_empty": -4.18}, "with_the_adsorbate_on_the_mesh": {"highest_filled": -6.19, "lowest_empty": -6.13, "shares_of_those_on_the_adsorbate": [0.0, 0.02]}}, "HSE06": {"free_adsorbate": {"highest_filled": -9.3, "lowest_empty": -3.11}, "clean_slab_on_the_mesh": {"highest_filled": -5.63, "lowest_empty": -3.61}, "with_the_adsorbate_on_the_mesh": {"highest_filled": -6.86, "lowest_empty": -6.52, "shares_of_those_on_the_adsorbate": [0.01, 0.02]}}}, "notes_on_the_results": {"doubts": ["In HSE06, the DFT code gave the warning gap_may_close for the slab with the adsorbate.", "It counts as whole, but has 1 Zr–Cl bond stretched by over 18%, and so has gone part of the way to a reaction.", "With the adsorbate the slab has little or no gap in r²SCAN+rVV10, so the energy may depend more than usual on the cell, the mesh and the functional."]}, "runs_below": "They are those on the slab with its adsorbate, and any that ran out of memory. The references' had like inputs, and are left out with their warnings. The first steps were stopped after six on purpose, which the DFT code can call a failure.", "run_times": ["relaxations with a learned potential, and not DFT, 2 runs (101 atoms): 26 to 31 s each on one shared H100.", "search for poses with the learned potential PET-MAD-S 1.6.0 and D3, 2 runs (101 atoms): 833 to 1,036 s each on 16 vCPUs (AMD EPYC, Intel Xeon).", "r²SCAN+rVV10 first steps from several poses in the DFT code, 6 runs (101 atoms): 156 to 1,285 s each on 8 vCPUs (AMD EPYC, Intel Xeon).", "r²SCAN+rVV10 relaxation, 6 runs (101 atoms): 35 to 176 s each on 8 vCPUs (AMD EPYC).", "r²SCAN+rVV10 forces at displaced structures, for vibrations, in the DFT code, 2 runs (101 atoms): 1,834 to 1,837 s each on 8 vCPUs (AMD EPYC).", "r²SCAN+rVV10 single point, 6 runs (101 atoms): 224 to 874 s each on 8 vCPUs (AMD EPYC).", "rev-vdW-DF2 and RPBE single points (101 atoms): 107 s on 8 vCPUs (Intel Xeon).", "HSE06 single point (101 atoms): 704 s on 8 vCPUs (AMD EPYC).", "r²SCAN+rVV10 single point, 2 runs (101 atoms): 232 to 469 s each on 16 vCPUs (AMD EPYC, Intel Xeon).", "rev-vdW-DF2 single point (101 atoms): 522 s on 16 vCPUs (Intel Xeon).", "RPBE single point (101 atoms): 89 s on 16 vCPUs (Intel Xeon).", "r²SCAN+rVV10 single point (101 atoms): 671 s on 32 vCPUs (Intel Xeon)."]}